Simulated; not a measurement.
{"property": "formation energy and charge levels of a defect in a 2D semiconductor or insulator", "host": "monolayer arsenene (buckled honeycomb)", "formula": "As", "defect": "an adatom of Au", "symbol": "Au_ad", "series": ["Adatoms on monolayer arsenene, with what is put in changing", "Monolayers with Au as an adatom, with the host changing"], "method": "Plane-wave PAW DFT in our DFT code, on a free-standing monolayer that repeats only in its plane, with no symmetry and no vibrations. r²SCAN+rVV10 made 74 rough relaxations in a cell of 32 sites at one k-point, from different sites, remade bonds, random moves and net spins, and from the lowest neutral shapes among 120 relaxations in the learned potential PET-MAD and in another. r²SCAN+rVV10 relaxed the lowest few at each charge in the main cell of 72 sites at Γ, and HSE06, which has no dispersion here, relaxed the lowest few of those, and each charge's shape at the next. r²SCAN+rVV10 also tried HSE06's lowest. rev-vdW-DF2 relaxed only r²SCAN+rVV10's lowest, or failing that HSE06's. Each of these three functionals has its own lattice, which is held. Forces were brought under 0.025 eV/Å. The charges from −2 to +2 were tried. The screened hybrid is a single point on HSE06's structure. It is r²SCAN with a share of exact exchange that follows the sheet's calculated screening, from 8% at short range to 100% at long range. Spin–orbit coupling is only in the values that name it, which are single points with any moment along the normal. Each listed charge's lowest state in the main cell was tested by our DFT code's search for lower electronic states. A charged cell is corrected to a lone defect by our own form of the dielectric-slab correction (after Komsa and others, Phys. Rev. X 4, 031044), with r²SCAN+rVV10's static polarisabilities and the far atoms' potentials. VASP 6.6.1 repeated r²SCAN+rVV10's structures as single points.", "lab_check_and_known_error": "This kind missed its lab check for levels, sites and ionisation energies, and passed it for the type of doping. The levels were measured by tunnelling in Mo and W dichalcogenides on substrates, while these sheets are free, and are themselves uncertain by 0.1 to 0.35 eV. With spin–orbit shifts added, HSE06's one-electron levels missed 21 measured depths by 0.30 eV on average (14% of the gap, against a mark of 10%), mostly by being shallower, and ordered 87% of clearly different pairs rightly. Its charge transition levels missed 12 by 0.29 eV (15%), the screened hybrid's by 0.27 (14%), and both ordered only 55% rightly. HSE06 had the measured type of doping in 24 of 26 cases, and the site, shape or spin in 10 of 14, some of them measured on thicker crystals, and two hosts' ionisation energies missed by 3% on average. Before doubtful measurements were set aside those were 25 of 29, 10 of 15 and, for three hosts, 6%. No formation energy was checked against a measurement. In r²SCAN+rVV10, and mostly in Mo and W dichalcogenides, a cell about twice as large moved formation energies and levels by 0.02 eV on average (under 1% of the mean energy or gap), though a shallow carrier's can move by 0.2. In that functional VASP repeated 49 formation energies to 0.02 eV on average (0.7% of their mean size), and 99 levels to under 0.01 eV (0.3% of the gap). In 59 cases from across this kind, a search with three times the starts found an HSE06 state that was over 0.1 eV lower (4% of a typical gap) at 10 of 195 charges, by up to 0.85 eV, though at none in a Mo or W dichalcogenide.", "definitions": "A defect counts as named while its guests stay near their sites and no other atom leaves its own by most of a bond. Other defects of the same atoms, such as swaps, weren't searched in full. Charge transition levels are thermodynamic, between the lowest shapes and spins found at each charge, and include the weakly screened energy of charging a sheet in vacuum. Of the band gaps, only the screened hybrid's and G₀W₀'s have that energy too, so a level just beyond another method's edge (a negative depth) can be inside a free sheet's gap. The screened hybrid's depths can be a few tenths of an eV too large, as its gap is mostly wider than G₀W₀'s and lacks spin–orbit coupling. A substrate or a dielectric would narrow the gap, and make donors and acceptors shallower. A carrier spreads over the cell if its mean weight on the outer half of the atoms is over 60% of that on all. A charge that is only such a carrier isn't counted, and a method that doesn't hold a charge has no value for its levels. A defect that is positive at mid-gap acts as a donor, and one that is negative as an acceptor, while a neutral one may still be a deep trap. There two charges are given where a level lies within 0.1 eV, and a neutral defect's spread carrier counts as given up. The screening length is 2π times the in-plane polarisability. One-electron levels are Kohn–Sham eigenvalues above that method's valence band, aligned by the far atoms with no charge correction. They're among the ten bands on either side of the last filled one, less those that spread over the cell. Without spin or spin–orbit coupling each holds two electrons. HSE06's solid reservoirs have r²SCAN+rVV10's cells, which are scaled to its own minimum unless they hold layers, chains or molecules. In a limit that is rich in one of the host's elements, the monolayer sets the other's, and no further compound is considered. A method in which the monolayer is unstable against its elements has no such limits. Heights count from the bent sheet, and nearest atoms are in Å from the defect's middle, with z along the normal. Moments are Hirshfeld's. A small v is a vacancy.", "notes": ["Au_ad(+1) bends or strains the whole cell, so its energy depends on the cell's size.", "At the charge +2, r²SCAN+rVV10 didn't hold a further hole at the defect.", "At the charge -2, r²SCAN+rVV10 didn't hold a further electron at the defect."], "host_values": {"lattice_constants_Å": {"HSE06": [3.566], "r²SCAN+rVV10": [3.562], "rev-vdW-DF2": [3.593]}, "bonds_in_HSE06_Å": {"As–As": [2.47]}, "band_gap_eV": {"HSE06": 2.27, "screened hybrid": 3.08, "r²SCAN+rVV10": 1.92, "rev-vdW-DF2": 1.56, "r²SCAN+rVV10 with spin–orbit coupling": 1.8, "G₀W₀ from r²SCAN, on HSE06's structure": 3.05}, "valence_band_from_the_vacuum_eV": {"HSE06": -5.86, "screened hybrid": -6.29, "r²SCAN+rVV10": -5.67, "rev-vdW-DF2": -5.49, "r²SCAN+rVV10 with spin–orbit coupling": -5.54}, "static_screening_length_in_r²SCAN+rVV10_Å": 25.6}, "formation_energy_when_neutral_eV": {"from fcc Au": {"HSE06": 1.77, "r²SCAN+rVV10": 2.07, "rev-vdW-DF2": 1.72, "r²SCAN+rVV10 in VASP": 2.0}}, "energy_released_as_the_free_neutral_atom_joins_the_sheet_eV": {"HSE06": 1.15, "r²SCAN+rVV10": 1.75, "rev-vdW-DF2": 1.65}, "charge_with_the_Fermi_level_at_mid_gap": {"HSE06": "0", "screened hybrid": "0", "r²SCAN+rVV10": "0", "rev-vdW-DF2": "0"}, "charges_stable_within_the_gap": {"HSE06": [1, 0, -1], "screened hybrid": [1, 0, -1]}, "charge_transition_levels": [{"transition": "(+1/0)", "from_the_vacuum_eV": {"HSE06": -5.12, "screened hybrid": -5.24, "r²SCAN+rVV10": -5.23, "rev-vdW-DF2": -5.28, "r²SCAN+rVV10 with spin–orbit coupling": -5.22, "r²SCAN+rVV10 in VASP": -5.23}, "above_the_valence_band_eV": {"HSE06": 0.74, "screened hybrid": 1.06, "r²SCAN+rVV10": 0.44, "rev-vdW-DF2": 0.21, "r²SCAN+rVV10 with spin–orbit coupling": 0.33}, "below_the_conduction_band_eV": {"HSE06": 1.53, "screened hybrid": 2.03, "r²SCAN+rVV10": 1.48, "rev-vdW-DF2": 1.35, "r²SCAN+rVV10 with spin–orbit coupling": 1.47}}, {"transition": "(0/-1)", "from_the_vacuum_eV": {"HSE06": -4.08, "screened hybrid": -4.13, "r²SCAN+rVV10": -4.17, "rev-vdW-DF2": -4.29, "r²SCAN+rVV10 with spin–orbit coupling": -4.17, "r²SCAN+rVV10 in VASP": -4.18}, "above_the_valence_band_eV": {"HSE06": 1.78, "screened hybrid": 2.16, "r²SCAN+rVV10": 1.5, "rev-vdW-DF2": 1.2, "r²SCAN+rVV10 with spin–orbit coupling": 1.38}, "below_the_conduction_band_eV": {"HSE06": 0.49, "screened hybrid": 0.92, "r²SCAN+rVV10": 0.42, "rev-vdW-DF2": 0.36, "r²SCAN+rVV10 with spin–orbit coupling": 0.42}}], "agreement_of_the_methods": "HSE06, r²SCAN+rVV10 and rev-vdW-DF2 agree on the sign of the formation energy from the elements, and span 0.35 eV, or 17% of the largest. HSE06, screened hybrid, r²SCAN+rVV10 and rev-vdW-DF2 agree on its charge at mid-gap. From the vacuum, the 4 functionals' (+1/0) levels span 0.16 eV, or 7% of HSE06's gap. From the vacuum, the 4 functionals' (0/-1) levels span 0.21 eV, or 9% of HSE06's gap.", "states": [{"charge": 1, "method": "HSE06", "net_spin_μB": 0, "structure": "One Au lies 1.55 Å beyond the sheet's outer plane of atoms, in a hollow, with 3 As at 2.65 Å. The sheet bends by 0.6 Å across the cell.", "Bader_charges_e": ["Au +0.01"], "one_electron_levels_in_the_gap_eV": {"HSE06": ["1.42: empty, 77% on As, 23% on Au"], "r²SCAN+rVV10 with spin–orbit coupling": ["0.87 (×2): empty"]}, "charge_correction_eV": 0.75, "nearest_atoms": ["Au 0.00 0.00 1.72", "As 1.71 -1.00 -0.03", "As -0.01 1.97 -0.04", "As -1.72 -1.00 -0.03", "As 1.87 1.08 -1.34", "As -1.89 1.08 -1.34", "As -0.01 -2.18 -1.34"]}, {"charge": 0, "method": "HSE06", "net_spin_μB": 1, "structure": "One Au lies 1.76 Å beyond the sheet's outer plane of atoms, in a hollow, with 3 As at 2.71 Å.", "largest_moments_μB": ["Au 0.26", "As 0.14", "As 0.14", "As 0.14"], "Bader_charges_e": ["Au -0.16"], "one_electron_levels_in_the_gap_eV": {"HSE06": ["0.93: up, filled, 75% on As, 25% on Au", "1.52: down, empty, 77% on As, 23% on Au"], "r²SCAN+rVV10 with spin–orbit coupling": ["0.64: filled", "1.00: empty"]}, "nearest_atoms": ["Au 0.00 0.00 2.41", "As 1.77 -1.02 0.62", "As 0.00 2.04 0.63", "As -1.77 -1.02 0.62", "As 0.00 -2.07 -0.72", "As 1.80 1.04 -0.71", "As -1.80 1.04 -0.72"]}, {"charge": -1, "method": "HSE06", "net_spin_μB": 0, "structure": "One Au lies 1.86 Å beyond the sheet's outer plane of atoms, in a hollow, with 3 As at 2.74 Å. The sheet bends by 0.4 Å across the cell.", "Bader_charges_e": ["Au -0.36"], "one_electron_levels_in_the_gap_eV": {"HSE06": ["1.13: filled, 76% on As, 24% on Au"], "r²SCAN+rVV10 with spin–orbit coupling": ["0.84 (×2): filled"]}, "charge_correction_eV": 0.72, "nearest_atoms": ["Au 0.00 0.00 2.85", "As 1.82 -1.05 1.10", "As -1.82 -1.05 1.09", "As 0.00 2.10 1.09", "As 0.00 -2.02 -0.25", "As 1.75 1.01 -0.25", "As -1.75 1.01 -0.25"]}], "run_times": ["r²SCAN+rVV10 single point in our DFT code (32 atoms): 14 s on 4 vCPUs (AMD EPYC).", "r²SCAN+rVV10 rough relaxations of the search, up to eight in turn, in our DFT code, 14 runs (33 atoms): 144 to 3,327 s each on 4 vCPUs (AMD EPYC, Intel Xeon).", "relaxations with a learned potential, and not DFT (33 atoms): 7 s on one shared H100.", "relaxations with the learned potential PET-MAD, and not DFT (33 atoms): 62 s on 16 vCPUs (AMD EPYC).", "r²SCAN+rVV10 single point in our DFT code, 5 runs (72 to 73 atoms): 25 to 121 s each on 16 vCPUs (AMD EPYC, Intel Xeon).", "r²SCAN+rVV10 relaxation in our DFT code, 7 runs (73 atoms): 73 to 350 s each on 16 vCPUs (Intel Xeon).", "HSE06 single point in our DFT code (72 atoms): 18 s on one H200.", "HSE06 relaxation in our DFT code, 5 runs (73 atoms): 11 to 15 s each on one H200.", "HSE06 search for a lower electronic state in our DFT code, 3 runs (73 atoms): 21 to 31 s each on one H200.", "r²SCAN+rVV10 search for a lower electronic state in our DFT code, 3 runs (73 atoms): 97 to 184 s each on 16 vCPUs (AMD EPYC, Intel Xeon).", "screened hybrid single point in our DFT code (72 atoms): 23 s on one H200.", "screened hybrid single point with a search for a lower electronic state in our DFT code, 3 runs (73 atoms): 28 to 62 s each on one H200.", "rev-vdW-DF2 single point in our DFT code (72 atoms): 17 s on 16 vCPUs (AMD EPYC).", "rev-vdW-DF2 relaxation with a search for a lower electronic state in our DFT code, 3 runs (73 atoms): 70 to 199 s each on 16 vCPUs (Intel Xeon).", "r²SCAN+rVV10 spin–orbit single point in our DFT code (72 atoms): 10 s on one H200.", "r²SCAN+rVV10 spin–orbit single point with a search for a lower electronic state in our DFT code, 3 runs (73 atoms): 14 to 20 s each on one H200."]}